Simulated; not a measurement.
{"formula": "C19H17Cl2PPd", "space_group": "P-1", "property": "effective masses", "method": {"name": "r²SCAN+rVV10 without spin–orbit coupling or phonons, as the bare bands' conductivity masses, averaged over each edge's carriers at 300 K", "program": "The DFT code and BoltzTraP2 26.3.1"}, "notes": ["A carrier's mass is the harmonic mean over directions.", "The distance to the next band is the least at one k-point, among the states within 0.1 eV of the edge.", "A density-of-states mass gives the effective density of states at 300 K, and can lie under the conductivity mass where a band isn't parabolic.", "Values are capped at 50 mₑ. A heavier mass is only rough, and the interpolation's noise can make it far too light.", "Coordinates of k are in the reciprocal axes of the conventional cell.", "The remaining notes are on the crystal's structure and ground state.", "In a crystal of molecules, the gap in r²SCAN+rVV10 was typically 35 to 45% narrower than by G₀W₀ in our tests."], "caution": "Some of these results are doubtful; see the notes after them.", "values": {"electron_mass_mₑ": 7.4, "electron_masses_by_direction_mₑ": {"at 4° from [111]": 4.7, "at 3° from [11−1]": 5.2, "at 6° from [1−10]": "over 50"}, "electron_density_of_states_mass_mₑ": 6.0, "effective_density_of_conduction_states_at_300_K_per_cm3": 3.7e+20, "conduction_bottom_at": "zone-boundary point k = (0.5, −0.5, 0.5)", "distance_to_the_next_conduction_band_eV": 0.12, "hole_mass_mₑ": "over 50", "hole_masses_by_direction_mₑ": {"at 2° from [110]": 25, "at 9° from [1−10]": "over 50", "at 5° from the normal to the ab plane": "over 50"}, "hole_density_of_states_mass_mₑ": 15, "effective_density_of_valence_states_at_300_K_per_cm3": 1.4e+21, "valence_top_at": "zone-boundary point k = (0.5, 0, 0)", "distance_to_the_next_valence_band_eV": 0.01}, "structure": {"cell": {"a": 9.208, "b": 10.127, "c": 10.625, "alpha": 100.09, "beta": 97.29, "gamma": 112.95}, "sites": [["Pd", "2i", 0.1627, 0.1749, 0.0513], ["C", "2i", 0.0266, 0.5897, 0.1533], ["C", "2i", 0.072, 0.4784, 0.1736], ["C", "2i", 0.0935, 0.3347, 0.5583], ["C", "2i", 0.1176, 0.2194, 0.5969], ["C", "2i", 0.1441, 0.7329, 0.1706], ["C", "2i", 0.1435, 0.3777, 0.4482], ["C", "2i", 0.1906, 0.1455, 0.5236], ["C", "2i", 0.2186, 0.3053, 0.3753], ["C", "2i", 0.2356, 0.5098, 0.2126], ["C", "2i", 0.2395, 0.1867, 0.4128], ["C", "2i", 0.3066, 0.7647, 0.2093], ["C", "2i", 0.3094, 0.8979, 0.7219], ["C", "2i", 0.3334, 0.8266, 0.6074], ["C", "2i", 0.3531, 0.6538, 0.2307], ["C", "2i", 0.3442, 0.8616, 0.839], ["C", "2i", 0.3925, 0.7199, 0.6105], ["C", "2i", 0.4038, 0.7551, 0.8421], ["C", "2i", 0.4292, 0.6836, 0.7277], ["C", "2i", 0.4937, 0.5687, 0.7314], ["P", "2i", 0.2849, 0.3574, 0.2308], ["H", "2i", 0.0196, 0.6338, 0.8421], ["H", "2i", 0.0365, 0.3925, 0.6147], ["H", "2i", 0.1, 0.4348, 0.8778], ["H", "2i", 0.1084, 0.8194, 0.153], ["H", "2i", 0.0796, 0.1866, 0.6833], ["H", "2i", 0.1247, 0.4683, 0.4198], ["H", "2i", 0.2061, 0.053, 0.5511], ["H", "2i", 0.2629, 0.9809, 0.7214], ["H", "2i", 0.2916, 0.1256, 0.3543], ["H", "2i", 0.3053, 0.8528, 0.5151], ["H", "2i", 0.324, 0.9163, 0.928], ["H", "2i", 0.3984, 0.876, 0.222], ["H", "2i", 0.4105, 0.6643, 0.5209], ["H", "2i", 0.4309, 0.7267, 0.9333], ["H", "2i", 0.4804, 0.6804, 0.2591], ["H", "2i", 0.4509, 0.4862, 0.6375], ["H", "2i", 0.455, 0.5121, 0.808], ["Cl", "2i", 0.0217, 0.9826, 0.8512], ["Cl", "2i", 0.3269, 0.3211, 0.9395]], "relaxed_in": "r²SCAN+rVV10", "starting_structure": "a measured one from the Crystallography Open Database"}, "ground_state": {"method": "r²SCAN+rVV10", "program": "dft", "energy_above_hull_meV_per_atom": 140, "magnetic_order": "none"}, "notes_on_the_results": {"notes": ["Electrons, whose edge lies at the zone-boundary point k = (0.5, −0.5, 0.5): 4.74 mₑ at 4° from [111], 5.21 at 3° from [11−1] and 370 at 6° from [1−10], with a harmonic mean of 7.40. Their density-of-states mass, with all bands and valleys, is 5.96 mₑ. At the edge's own wavevector, the next band lies 0.21 eV higher. Among the states within 0.1 eV of the edge, that vertical distance falls to about 0.12 eV.", "Holes, whose edge lies at the zone-boundary point k = (0.5, 0, 0): 24.6 mₑ at 2° from [110], 120 at 9° from [1−10] and 360 at 5° from the normal to the ab plane, with a harmonic mean of 58. Their density-of-states mass, with all bands and valleys, is 14.7 mₑ. At the edge's own wavevector, the next band lies 0.07 eV lower. Among the states within 0.1 eV of the edge, that vertical distance falls to about 0.01 eV.", "HSE06 puts the valence top at zone-boundary point k = (0, 0.5, 0), so the holes' masses may differ from these."], "on_the_method": {"known_error": "We have no test on crystals of molecules or on bands as narrow as its electrons' and holes', whose masses depend strongly on the functional, and whose real carriers often hop as small polarons."}}, "run_times": {"this_property": ["r²SCAN+rVV10 single point with band energies, 4 runs (80 atoms, 18 k-points): from 20 s (bands at 36 k-points) to 85 s (bands at 320 k-points) on 16 vCPUs (AMD EPYC), summing to 3.6 min.", "BoltzTraP2, band interpolation and Boltzmann transport (80 atoms, 9 bands, 213 irreducible k-points): 3 s on 4 vCPUs (AMD EPYC).", "Together these used 57 vCPU-minutes."]}}